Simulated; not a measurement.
{"formula": "NH4TiOF3", "space_group": "Pma2", "property": "large polarons", "method": {"name": "r²SCAN+rVV10, by Fröhlich's model and Feynman's solution of it, from the band masses, the Born charges and the vibrations at Γ, with the response to a field in r²SCAN", "program": "dft", "known_error": "In our tests on six simple semiconductors and halides, the electrons' coupling lay within 20% of the value that follows from measurements in five (listed by Devreese, arXiv:cond-mat/0004497) and was half of it in CuCl (whose measured phonon we took from memory), and holes, edges of d or f bands and compounds of Pb, Bi or Po weren't tested."}, "notes": ["Masses are in electron masses, at the polar phonons' energy from each band edge, and α is the Fröhlich coupling. The model leaves out short-range forces, which can trap a carrier whatever its α.", "Here k is in the reciprocal vectors of the cell that is given.", "The remaining notes are on the crystal's structure and ground state.", "In a wide-gap oxide of Ti, V, Nb, Ta, Mo or W, the gap in r²SCAN+rVV10 is typically 0 to 15% below the measured edge of absorption, by our tests."], "caution": "Some of these results are doubtful; see the notes after them.", "structure": {"cell": {"a": 7.245, "b": 6.237, "c": 3.904}, "sites": [["N", "2c", 0.25, 0.4238, 0], ["H", "2c", 0.25, 0.291, 0.1622], ["H", "2c", 0.25, 0.5604, 0.1455], ["H", "4d", 0.1369, 0.4195, 0.8425], ["Ti", "2a", 0, 0, 0.4992], ["O", "2c", 0.25, 0.07, 0.4602], ["F", "2a", 0, 0, 0.9923], ["F", "4d", 0.0534, 0.705, 0.52]], "relaxed_in": "r²SCAN+rVV10", "starting_structure": "a calculated one from the Open Quantum Materials Database"}, "values": {"electron_frohlich_coupling": null, "electron_polaron_binding_meV": null, "electron_polaron_mass_m_e": null, "hole_frohlich_coupling": null, "hole_polaron_binding_meV": null, "hole_polaron_mass_m_e": null, "mean_longitudinal_polar_phonon_meV": null}, "ground_state": {"method": "r²SCAN+rVV10", "program": "dft", "energy_above_hull_meV_per_atom": 44, "magnetic_order": "none"}, "notes_on_the_results": {"notes": ["A vibration at Γ is imaginary, at 214i cm⁻¹, so the crystal would distort. That vibration's kinetic energy is 58% Ti, 24% F and 15% O.", "ε∞ is 3.18. What follows is for the undistorted crystal, and leaves out any vibration that stays imaginary with the long wave's own field. By the others, 1/ε∞ − 1/ε₀, as a mean over directions, is 0.390, which is over 1/ε∞, as it can be only in an unstable crystal. The longitudinal polar modes that screen most lie between 6 and 99 meV. One mean stands for them only roughly. Of all this, only ε∞ counts as a value.", "Electrons, at Γ: their bands are flat in some direction, so they have no mass, and the model doesn't apply.", "Holes, at a point near k = (0.11, 0.5, 0.02): the conductivity mass is 1.6, and α uses ⟨√m⟩² = 2.3. Summed over the polar modes, α is 12.27, and with a mean phonon of 42 meV the length √(ħ/2mω) is 6.2 Å. The polaron is bound by 793 meV, and its mass is 3900. With the band's anisotropy, the coupling is taken to add to the polaron's mass as α = 19.16 would in a round band. By direction and band, the masses run from about 0.76 to 13 or more, so one mass stands for them only roughly. The polaron's binding and mass are unsure, since so strongly coupled a carrier may well trap itself and hop, which a large polaron's model doesn't describe. At 0.50 Å⁻¹ from this edge the band is still within 0.02 eV of it, where even the heaviest fitted mass would put it 0.08 eV away. So the band is flatter along that way than the model takes it to be, or has another valley there, and these carriers' values are rough. Another valley at a point near k = (0.28, 0.26, 0.5), 0.13 eV further from the gap, is left out. None of these numbers for the holes counts as a value, since the crystal would distort."]}, "run_times": {"this_property": ["r²SCAN+rVV10 finite-difference Γ-point phonons with their ground state (20 atoms, 54 k-points): 85 s on 16 vCPUs (AMD EPYC).", "r²SCAN DFPT permittivity and Born charges with their ground state (20 atoms, 54 k-points, further k-points of its own for the field's response): 26 s on 16 vCPUs (AMD EPYC).", "r²SCAN+rVV10 single point with band energies, 2 runs (20 atoms, 54 k-points): 6 s (bands at 56 k-points) and 7 s (bands at 196 k-points) on 16 vCPUs (AMD EPYC).", "r²SCAN+rVV10 single point with band energies, 3 runs (20 atoms, 54 k-points): from 12 s to 12 s (both of those: bands at 10 k-points) on 4 vCPUs (AMD EPYC), summing to 36 s.", "Together these used 35 vCPU-minutes."]}}